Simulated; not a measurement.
{"material": "amorphous Hf₅₁Al₄₉ oxide", "nominal_atomic_percent": {"Al": 17.79, "Hf": 18.51, "O": 63.7}, "how_its_cells_were_made": "The learned potential PET-MAD-S 1.6 cooled 6 melts of about 101 atoms (starting temperature 4100 to 4500 K) at 91 to 98 K/ps, with its pressure corrected to DFT's, to 45% of their starting temperature, and then to 300 K in a few ps. VASP, in r²SCAN+rVV10 without spin, then relaxed each glass's atoms and volume at 0 K. Springs kept the hot anions from pairing. So fast a quench leaves more disorder than a real glass has, and the composition may really crystallise or unmix.", "cell": "Number 5 of 6. One cell's values scatter about the glass's.", "atoms_in_the_cell": {"Al": 18, "Hf": 19, "O": 65}, "structure": {"method": "A learned potential's quench, last relaxed in r²SCAN+rVV10 by our DFT code.", "cubic_cell_side_angstrom": 10.525, "positions_angstrom": {"Al": [[5.44, 8.62, 8.19], [8.13, 1.34, 1.53], [2.98, 6.71, 4.0], [10.48, 2.77, 0.92], [4.49, 3.46, 8.33], [4.63, 0.88, 7.0], [1.46, 9.28, 9.1], [6.02, 2.84, 6.07], [8.83, 3.16, 7.74], [6.51, 0.13, 4.3], [3.17, 8.46, 6.38], [0.44, 5.35, 9.42], [7.44, 3.85, 0.05], [9.39, 0.16, 9.02], [8.76, 6.54, 0.77], [0.74, 9.64, 4.19], [5.82, 6.97, 6.09], [2.1, 5.28, 1.43]], "Hf": [[8.97, 1.68, 4.35], [8.52, 9.23, 6.67], [4.86, 1.81, 0.76], [5.32, 6.01, 0.46], [5.68, 7.88, 3.3], [7.88, 6.08, 8.44], [1.26, 0.79, 6.51], [0.35, 10.22, 1.16], [3.42, 0.69, 3.57], [0.15, 4.9, 3.51], [7.13, 9.35, 10.51], [2.61, 3.62, 5.96], [3.08, 6.21, 8.65], [1.76, 2.35, 9.01], [4.96, 4.24, 3.09], [3.87, 8.9, 0.85], [8.89, 7.8, 3.41], [7.96, 4.92, 5.32], [0.24, 6.61, 6.28]], "O": [[10.35, 8.98, 2.75], [10.12, 10.26, 7.32], [6.63, 7.54, 9.23], [7.35, 9.09, 3.58], [8.33, 8.13, 1.23], [7.36, 5.61, 0.23], [2.27, 9.83, 5.36], [3.79, 4.93, 1.41], [3.54, 4.95, 4.27], [5.85, 5.95, 2.48], [7.04, 6.77, 4.6], [1.05, 4.84, 5.32], [3.72, 2.43, 9.76], [0.38, 3.67, 9.84], [2.43, 2.09, 4.72], [6.58, 8.46, 6.73], [6.57, 0.79, 0.68], [1.78, 5.92, 10.37], [5.14, 9.6, 9.71], [5.96, 3.55, 0.95], [7.35, 1.3, 3.17], [0.84, 2.67, 7.04], [4.49, 7.45, 4.96], [0.04, 0.65, 4.85], [1.72, 0.38, 8.51], [4.99, 9.89, 3.76], [0.93, 3.93, 1.87], [5.8, 8.2, 1.25], [1.0, 1.47, 0.32], [6.34, 3.88, 4.53], [1.64, 6.19, 2.88], [9.54, 6.23, 9.78], [9.38, 1.85, 8.7], [3.12, 1.77, 7.12], [7.71, 4.0, 8.87], [8.67, 2.96, 0.87], [1.75, 10.41, 2.87], [9.41, 6.04, 2.28], [8.87, 0.12, 0.45], [9.1, 7.36, 7.33], [10.39, 9.39, 9.77], [9.19, 3.65, 4.09], [9.83, 1.43, 2.38], [2.0, 9.2, 0.27], [1.1, 5.92, 7.93], [7.9, 0.24, 5.45], [7.87, 9.83, 8.62], [4.34, 9.7, 7.13], [9.25, 4.84, 7.04], [5.38, 1.27, 5.37], [4.44, 7.19, 7.4], [4.33, 2.35, 2.68], [10.01, 8.56, 5.16], [2.04, 7.29, 5.45], [9.51, 6.18, 4.69], [3.93, 7.23, 10.17], [5.65, 2.11, 7.83], [6.71, 5.62, 6.84], [2.19, 8.19, 7.96], [4.87, 5.01, 9.22], [4.59, 3.88, 6.5], [3.88, 0.26, 1.51], [3.65, 7.79, 2.6], [7.87, 2.86, 6.22], [2.75, 4.13, 8.14]]}}, "density": {"method": "The volume that VASP's r²SCAN+rVV10 gave after the learned potential's quench.", "known_error": "It was 4% from the measured density (root mean square) in 45 oxide glasses and dense films.", "g_per_cm3": 7.0}, "thermal_conductivity": {"method": "Calculated by the harmonic theory of Allen and Feldman, in r²SCAN+rVV10 without spin, by our plane-wave PAW DFT code. That relaxed the cell's atoms again at its volume, to 0.003 eV/Å, and found its force constants by perturbation theory, at 500 eV and Γ. They were interpolated to 4×4×4 wavevectors, with the long-ranged forces of the Born charges. A mode's diffusivity sums its couplings to the others by the heat flux, and we gave that sum's delta function a Gaussian's standard deviation of 1.3 meV, which is four spacings of the lower half of the modes. The modes have Bose–Einstein statistics, and the structure is frozen at every temperature. Anharmonicity, the long free paths of sound waves, any electrons' heat and a film's interfaces are left out.", "known_error": "It usually reads low, and it failed its check on films. For about 55 bulk oxide glasses at room temperature, it gave a median 0.8 of the measured value, and 0.65 to 1.1 for eight in ten. About a quarter of those were measured as diffusivities, which we multiplied by our own heat capacities. For 19 oxide and nitride films the median was 0.8 too, but that range was 0.5 to 1.6, and it predicted the changes between one laboratory's films no better than assuming none. In–Zn and In–Ga–Zn oxides read 0.45 to 0.75, and no oxide of Hf or Zr could be checked. Other temperatures are nearly unchecked, and the cold values can be much lower still, as Si₃N₄'s was at 100 K.", "at_300_k_w_per_m_k": 0.902, "along_x_y_and_z_at_300_k_w_per_m_k": [0.92, 0.897, 0.888], "by_temperature_w_per_m_k": {"100 K": 0.375, "150 K": 0.556, "200 K": 0.704, "250 K": 0.818, "300 K": 0.902, "400 K": 1.01, "500 K": 1.07, "600 K": 1.11}}, "dielectric_response": {"method": "Perturbation theory in r²SCAN+rVV10 by our DFT code, on a shifted 2×2×2 mesh, with the ions' part from the harmonic modes at Γ. One soft mode can dominate that part in a cell.", "known_error": "These weren't themselves checked against measurements. In 356 oxide cells both constants were a median 2% above those of a method in VASP, whose static constant erred by about 25% against measured oxides. That one was 1.6 to 1.8 times too high for five of nine films with much La or Zr, and only 0.4 to 0.6 of the four highest measured constants, those of Nb₂O₅, SrTa₂O₆, LaLuO₃ and a bismuth borate.", "electronic_dielectric_constant": 3.74, "static_dielectric_constant": 13.8, "mean_born_charges_e": {"Al": 2.91, "Hf": 4.83, "O": -2.22}}, "run_times": ["r²SCAN+rVV10 relaxation, perturbation theory with a field and Allen–Feldman sums in our DFT code (102 atoms): 557 s on 16 vCPUs (AMD EPYC)."]}